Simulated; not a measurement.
{"formula": "Zr5Fe2Pd", "space_group": "I4/mcm", "property": "orbital make-up of the electronic states", "method": {"name": "r²SCAN, with Löwdin's projections of the states", "program": "our DFT code", "known_error": "In our tests on 61 crystals, our DFT code and VASP agreed within 0.05 eV on a centre and 1 point on a share nine times in ten, but another choice of orbitals often changes a share by 10 to 60% of itself, and typically moves a centre by 0.1 eV, or by 0.3 for an early metal's d and 0.7 for a metal's p."}, "notes": ["Our DFT code projects the states on free atoms' orbitals, made orthogonal by Löwdin's method, and our own script averages over energy, so counts and shares are approximate.", "A shell's centre is the mean energy of the middle 80% of its filled states, over all its element's atoms, and its marks are the means around their 10% and 90% points. Its count includes its share of the bonds, so a formally empty shell has one too.", "Energies are from the Fermi level, and states are counted down to −12 eV, or −17 for Zr 4d. A shell may have gaps between its marks, so its centre is a mean and needn't be a level. Weight in a distant band can pull a mark far out, and the centre too.", "Densities of states are of both spins, and are converged to about 5%, except beside narrow peaks and in dips. Those at the Fermi level are averaged over about 0.1 eV, so beside a steep edge they take in its tail.", "The rest of the states lies in shells that aren't named, such as most elements' outer s, or in no orbital, as between the atoms. Most metals' empty p shells aren't projected on, so their neighbours' counts and shares take in part of that weight.", "The remaining notes are on the crystal's structure and ground state.", "r²SCAN puts the magnetic metals Cr, Fe and Co too low in energy beside many of their compounds, so one that has been made can seem unstable, most of all where that element is among its competing phases.", "r²SCAN can give a metal moments that are too large, or that the real one lacks, and can choose the wrong order."], "values": {"filled_shells": {"Zr 4d": {"electrons_per_atom": 3.1, "centre_eV": -1.82, "lower_mark_eV": -3.9, "upper_mark_eV": -0.3}, "Fe 3d": {"electrons_per_atom": 6.8, "centre_eV": -2.11, "lower_mark_eV": -3.3, "upper_mark_eV": -0.7}, "Pd 4d": {"electrons_per_atom": 9.2, "centre_eV": -3.68, "lower_mark_eV": -4.2, "upper_mark_eV": -2.2}}, "states_at_the_fermi_level_per_eV_per_atom": 0.93, "mean_states_per_eV_per_atom_in_ranges_from_the_fermi_level": {"−1.5 to 0 eV": 1.11, "−0.3 to 0 eV": 0.86, "0 to 0.3 eV": 0.92, "0 to 1.5 eV": 1.12}, "shares_at_the_fermi_level_percent": {"Zr 4d": 63, "Fe 3d": 20, "Pd 4d": 3, "the rest": 15}, "states_at_the_fermi_level_per_eV_per_atom_of_its_element": {"Zr 4d": 0.94, "Fe 3d": 0.74, "Pd 4d": 0.19}}, "structure": {"cell": {"a": 7.366, "c": 11.156}, "sites": [["Zr", "4c", 0, 0, 0], ["Zr", "16l", 0.156, 0.656, 0.143], ["Fe", "8h", 0.3665, 0.8665, 0], ["Pd", "4a", 0, 0, 0.25]], "relaxed_in": "r²SCAN", "starting_structure": "a calculated one from the Alexandria database"}, "ground_state": {"method": "r²SCAN", "program": "our DFT code", "energy_above_hull_meV_per_atom": 106, "magnetic_order": "antiferromagnetic"}, "notes_on_the_results": {"notes": ["Within 1.5 eV of the Fermi level the density of states, per eV and atom and averaged over about 0.1 eV, is highest (1.53) at +1.00 eV. Within 1.5 eV of the Fermi level it is lowest (0.60) at +0.45 eV."]}, "run_times": {"this_property": ["Our DFT code, r²SCAN single point with density of states (32 atoms, 100 k-points, 486-point k-mesh for the density of states, spin-polarised): 3.7 min on 16 vCPUs (Intel Xeon)."]}}